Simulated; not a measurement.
{"formula": "TlCdBr2F", "space_group": "P2_1/m", "property": "spin–orbit splittings at the band edges", "method": {"name": "r²SCAN with spin–orbit coupling", "program": "dft", "known_error": "In our tests on 11 semiconductors with no atom heavier than tellurium, r²SCAN's split-off energies were typically 5% under the measured ones (in Carrier and Wei, arXiv:cond-mat/0403409), while its gaps are usually too narrow, and its spin splittings have had only one test against measurement (Sakano et al., arXiv:1205.3005)."}, "notes": ["The bands, and so the gap, were made self-consistent with spin–orbit coupling, with no atom moved.", "The crystal has an inversion, which with time reversal keeps every level twofold, so no band's spins are split.", "Coordinates of k are in the reciprocal axes of the conventional cell.", "The remaining notes are on the crystal's structure and ground state.", "Without spin–orbit coupling, the gap in r²SCAN+rVV10 of a halide of Tl or Pb is typically about 10% too narrow.", "With spin–orbit coupling a gap in r²SCAN+rVV10 is usually too narrow, so it needn't be nearer the real one than the gap without."], "values": {"r²SCAN_gap_without_the_coupling_eV": 3.69, "r²SCAN_gap_with_the_coupling_eV": 3.57, "valence_top_at": "zone-boundary point k = (0, 0, 0.5)", "conduction_bottom_at": "near k = (0.42, 0, −0.54)", "valence_spin_splitting_meV": 0, "valence_spin_splitting_coefficient_α_eV_Å": 0, "conduction_spin_splitting_meV": 0, "conduction_spin_splitting_coefficient_α_eV_Å": 0}, "structure": {"cell": {"a": 7.942, "b": 4.042, "c": 9.785, "beta": 121.53}, "sites": [["Tl", "2e", 0.2697, 0.25, 0.1497], ["Cd", "2e", 0.0429, 0.25, 0.6903], ["Br", "2e", 0.2231, 0.25, 0.5034], ["Br", "2e", 0.712, 0.25, 0.1298], ["F", "2e", 0.9395, 0.25, 0.8597]], "relaxed_in": "r²SCAN+rVV10", "starting_structure": "a calculated one from the Alexandria database"}, "ground_state": {"method": "r²SCAN+rVV10", "program": "dft", "energy_above_hull_meV_per_atom": 50, "magnetic_order": "none"}, "notes_on_the_results": {"notes": ["Without the coupling, neither edge is a threefold level that lies clear of the other bands, so no split-off energy is given."]}, "run_times": {"this_property": ["r²SCAN single point, 2 runs (10 atoms): 7 s (36 k-points) and 14 s (144 k-points) on 4 vCPUs (AMD EPYC).", "r²SCAN single point with band energies (10 atoms, 36 k-points, bands at 85 k-points): 8 s on 16 vCPUs (AMD EPYC).", "r²SCAN single point with band energies, 2 runs (10 atoms, 36 k-points): 14 s (bands at 46 k-points) and 16 s (bands at 40 k-points) on 4 vCPUs (AMD EPYC).", "r²SCAN+SOC single point with band energies (10 atoms, 36 k-points, with a search for the band edges over many further k-points): 11 s on 16 vCPUs (AMD EPYC).", "Together these used 8.5 vCPU-minutes."]}}